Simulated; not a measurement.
{"formula": "Li6TeO6", "space_group": "R-3", "property": "refractive index and optical absorption", "method": {"name": "r²SCAN by independent particles, moved to HSE06's gap, without excitons, local fields, phonons or spin–orbit coupling", "program": "dft", "known_error": "In our tests on 54 crystals with direct gaps over 1.2 eV, it missed the refractive index measured below the gap by 3% on average, while Abbe numbers were about a quarter too high, and absorption near the edge was often only half the measured."}, "notes": ["If p, d or f levels of Te form a band edge, spin–orbit coupling mixes them, which can brighten a weak or forbidden transition, though not one that parity forbids.", "The remaining notes are on the crystal's structure and ground state.", "The gap in r²SCAN is typically 20 to 30% too narrow, by our tests."], "caution": "The crystal's structure or ground state is in some doubt; see the notes after the results.", "structure": {"cell": {"a": 7.885, "c": 6.955}, "sites": [["Li", "18f", 0.0935, 0.3988, -0.0068], ["Te", "3a", 0, 0, 0], ["O", "18f", 0.1086, 0.6034, 0.8262]], "relaxed_in": "r²SCAN", "starting_structure": "a calculated one from the Alexandria database"}, "values": {"refractive_index_at_long_wavelengths": 1.69, "electronic_permittivity": 2.87, "refractive_index_at_589_nm": 1.72, "refractive_index_at_589_nm_by_polarisation": {"across c": 1.71, "along c": 1.72}, "birefringence_at_long_wavelengths": 0.004, "birefringence_at_589_nm": 0.005, "abbe_number": 49, "onset_of_direct_absorption_at_1_per_μm_eV": 5.57, "onset_above_band_gap_eV": 0.53, "onset_of_direct_absorption_at_10_per_μm_eV": 6.0, "direct_absorption_at_589_nm_per_μm": 0, "efficiency_of_an_ideal_solar_cell_0.5_μm_thick_by_direct_absorption_percent": 0.0}, "ground_state": {"method": "r²SCAN", "program": "dft", "energy_above_hull_meV_per_atom": 0, "magnetic_order": "none"}, "notes_on_the_results": {"notes": ["Every transition is moved up by 1.16 eV, which makes the least direct gap 5.26 eV, as in HSE06. The band gap in HSE06 is 5.04 eV, and without phonons nothing is absorbed between the two.", "The transition across r²SCAN's least direct gap, at Γ, is forbidden or nearly so: its Kane energy 2|p|²/m is under 0.01 eV. The first transition at that point whose mean Kane energy is 1 eV or more lies 0.33 eV higher.", "Direct absorption that is under 1 per μm, but can still matter in a thick piece, begins at the least direct gap of 5.26 eV.", "The polarisations' onsets lie close together: their spread, from where one reaches 1 per μm to where all do, is 0.01 eV.", "Up to 12 eV, the mean ε₂, smoothed by 0.1 eV, has peaks of 1.8 at 7.6 eV, 1.3 at 8.5 eV, 3.2 at 9.9 eV and 6.0 at 11.0 eV.", "The onsets share the error of HSE06's gap. In our tests on crystals other than halides to which it gave 4 to 6 eV, HSE06 missed 14 measured band gaps by 0.4 eV on average, nearly always too narrow, and 28 edges of absorption by as much, either way.", "The remaining notes are on the crystal's structure and ground state.", "The crystal's relaxation moved far from the starting structure.", "Learned potentials relaxed some other structures of this formula and put them higher, and DFT didn't calculate them, so one may still be lower."]}, "run_times": {"this_property": ["HSE06 single point with band energies (13 atoms, 54 k-points, bands at 3 k-points): 10 s on 16 vCPUs (Intel Xeon).", "r²SCAN single point with independent-particle optics (13 atoms, 144 k-points, 67 bands, k·p interpolation between the k-points): 32 s on 4 vCPUs (Intel Xeon).", "r²SCAN single point with independent-particle optics (13 atoms, 144 k-points, 1 k-point for the optics, 21 empty bands): 11 s on 4 vCPUs (Intel Xeon).", "Together these used 5.5 vCPU-minutes."]}}